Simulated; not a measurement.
{"material": "amorphous Be₀.₆Ti₀.₄O₁.₄ on GaN", "family": "amorphous insulators on GaN and silicon carbide", "design": {"channel": "GaN", "host": "Be", "guest": "Ti", "share": 0.4, "nitrogen": 0}, "what": "one periodic stack of amorphous Be₀.₆Ti₀.₄O₁.₄ and GaN(0001), with two interfaces", "formula": "Be33Ga120Ti22H18N120O86", "method": "Quenched from the melt with the learned potential PET-MAD, and partly relaxed in r²SCAN with the channel's inner planes held. The barriers use this stack's line-up, HSE06 edges for the channel, and dielectric-dependent PBE0 edges for the vibrating glass. The channel is two mirrored halves, whose backs are capped with hydrogen and face each other across a gap.", "check_against_measurements": {"summary": "Barriers for holes were compared with 18 photoemission values from three groups, mostly of simple oxides on GaN. A change of insulator within one group's values was 0.63 eV off, against 1.03 eV for predicting no change, but among the metal oxides alone it was hardly better than predicting no change. Barriers for electrons failed the same check (1.6 eV off, no better than no change), and oxynitrides, the interface's own dipole and the other properties are unchecked.", "properties": {"barrier for holes": {"bar": "missed, with an error in a change of 0.63 eV, where 0.5 was allowed and predicting no change gives 1.03", "least_change_taken_as_resolved": "0.65 eV"}}, "failed": {"barrier for electrons": "an error in a change of 1.63 eV, against a bar of 0.50 and 1.60 for predicting no change"}}, "known_limit": "Against 12 measured cases on GaN and SiC, ten of this method's conduction edges were within about 0.8 eV, as often high as low. MgO's was about 3 eV too low, and that of an oxide of Al and Ti 1.5 eV too high. So a change in the barrier for electrons between insulators was no better than predicting none.", "caveats": ["By our own rule, a cell is partly crystallised if its cations' strongest Bragg peak is over half a perfect crystal's. Glassy ones have 0.15 to 0.4 of it, and some lie between.", "The hybrid's gaps of these glasses can miss those of real films by about 2 eV either way. Silica's is 9.9 eV against a measured 8.9 (Afanas'ev and Stesmans, 2000), and MgO's barriers on GaN are 2.3 eV for holes and 0.1 for electrons, against a measured 1.2 and 2.8 (Supardan and colleagues, 2019)."], "quench_ps": 14.1, "partly_crystallised": false, "strongest_bragg_peak_of_the_cations": 0.157, "barriers_ev": {"electrons": 0.62, "holes": 1.489}, "r2scan_gap_at_one_k_point_ev": 2.004, "largest_force_left_ev_angstrom": 0.093, "structure_from_learned_potential": {"lattice_angstrom": [[9.567, 5.524, 0.0], [-9.567, 5.524, 0.0], [0.0, 0.0, 45.16]], "sites_fractional": [["Ga", 0.9897, 0.4976, 0.6205], ["Ga", 0.1623, 0.8417, 0.6242], ["Ga", 0.9891, 0.9944, 0.6211], ["Ga", 0.1638, 0.3334, 0.6181], ["Ga", 0.3336, 0.6696, 0.6226], ["Ga", 0.3233, 0.1674, 0.621], ["Ga", 0.4919, 0.4951, 0.6225], ["Ga", 0.6623, 0.8322, 0.6162], ["Ga", 0.4923, 0.9994, 0.6207], ["Ga", 0.662, 0.3404, 0.623], ["Ga", 0.8358, 0.6628, 0.6219], ["Ga", 0.8316, 0.169, 0.6207], ["N", 0.1628, 0.6697, 0.6105], ["N", 0.3276, 0.0023, 0.6073], ["N", 0.1545, 0.1621, 0.606], ["N", 0.3317, 0.5029, 0.6067], ["N", 0.4941, 0.8339, 0.6051], ["N", 0.493, 0.3312, 0.6072], ["N", 0.6641, 0.6609, 0.6087], ["N", 0.829, 0.0022, 0.6053], ["N", 0.6626, 0.1704, 0.6093], ["N", 0.8272, 0.4973, 0.6052], ["N", 0.9956, 0.8328, 0.6066], ["N", 0.9974, 0.3345, 0.606], ["Ga", 0.1665, 0.6677, 0.5653], ["Ga", 0.3319, 0.9999, 0.5642], ["Ga", 0.165, 0.1654, 0.5633], ["Ga", 0.3341, 0.5013, 0.5637], ["Ga", 0.4984, 0.8334, 0.563], ["Ga", 0.4995, 0.333, 0.5642], ["Ga", 0.6668, 0.6645, 0.5643], ["Ga", 0.8342, 0.0013, 0.5629], ["Ga", 0.6661, 0.1676, 0.5648], ["Ga", 0.8323, 0.4995, 0.5633], ["Ga", 0.9997, 0.8331, 0.5641], ["Ga", 0.9995, 0.3334, 0.5633], ["N", 0.0, 0.5, 0.5496], ["N", 0.1667, 0.8333, 0.5496], ["N", 0.0, 0.0, 0.5496], ["N", 0.1667, 0.3333, 0.5496], ["N", 0.3333, 0.6667, 0.5496], ["N", 0.3333, 0.1667, 0.5496], ["N", 0.5, 0.5, 0.5496], ["N", 0.6667, 0.8333, 0.5496], ["N", 0.5, 0.0, 0.5496], ["N", 0.6667, 0.3333, 0.5496], ["N", 0.8333, 0.6667, 0.5496], ["N", 0.8333, 0.1667, 0.5496], ["Ga", 0.0, 0.5, 0.5063], ["Ga", 0.1667, 0.8333, 0.5063], ["Ga", 0.0, 0.0, 0.5063], ["Ga", 0.1667, 0.3333, 0.5063], ["Ga", 0.3333, 0.6667, 0.5063], ["Ga", 0.3333, 0.1667, 0.5063], ["Ga", 0.5, 0.5, 0.5063], ["Ga", 0.6667, 0.8333, 0.5063], ["Ga", 0.5, 0.0, 0.5063], ["Ga", 0.6667, 0.3333, 0.5063], ["Ga", 0.8333, 0.6667, 0.5063], ["Ga", 0.8333, 0.1667, 0.5063], ["N", 0.1667, 0.6667, 0.4921], ["N", 0.3333, 1.0, 0.4921], ["N", 0.1667, 0.1667, 0.4921], ["N", 0.3333, 0.5, 0.4921], ["N", 0.5, 0.8333, 0.4921], ["N", 0.5, 0.3333, 0.4921], ["N", 0.6667, 0.6667, 0.4921], ["N", 0.8333, 1.0, 0.4921], ["N", 0.6667, 0.1667, 0.4921], ["N", 0.8333, 0.5, 0.4921], ["N", 0.0, 0.8333, 0.4921], ["N", 1.0, 0.3333, 0.4921], ["Ga", 0.1667, 0.6667, 0.4488], ["Ga", 0.3333, 1.0, 0.4488], ["Ga", 0.1667, 0.1667, 0.4488], ["Ga", 0.3333, 0.5, 0.4488], ["Ga", 0.5, 0.8333, 0.4488], ["Ga", 0.5, 0.3333, 0.4488], ["Ga", 0.6667, 0.6667, 0.4488], ["Ga", 0.8333, 1.0, 0.4488], ["Ga", 0.6667, 0.1667, 0.4488], ["Ga", 0.8333, 0.5, 0.4488], ["Ga", 0.0, 0.8333, 0.4488], ["Ga", 1.0, 0.3333, 0.4488], ["N", 0.0, 0.5, 0.4346], ["N", 0.1667, 0.8333, 0.4346], ["N", 0.0, 0.0, 0.4346], ["N", 0.1667, 0.3333, 0.4346], ["N", 0.3333, 0.6667, 0.4346], ["N", 0.3333, 0.1667, 0.4346], ["N", 0.5, 0.5, 0.4346], ["N", 0.6667, 0.8333, 0.4346], ["N", 0.5, 0.0, 0.4346], ["N", 0.6667, 0.3333, 0.4346], ["N", 0.8333, 0.6667, 0.4346], ["N", 0.8333, 0.1667, 0.4346], ["Ga", 0.0, 0.5, 0.3912], ["Ga", 0.1667, 0.8333, 0.3912], ["Ga", 0.0, 0.0, 0.3912], ["Ga", 0.1667, 0.3333, 0.3912], ["Ga", 0.3333, 0.6667, 0.3912], ["Ga", 0.3333, 0.1667, 0.3912], ["Ga", 0.5, 0.5, 0.3912], ["Ga", 0.6667, 0.8333, 0.3912], ["Ga", 0.5, 0.0, 0.3912], ["Ga", 0.6667, 0.3333, 0.3912], ["Ga", 0.8333, 0.6667, 0.3912], ["Ga", 0.8333, 0.1667, 0.3912], ["N", 0.1667, 0.6667, 0.3771], ["N", 0.3333, 1.0, 0.3771], ["N", 0.1667, 0.1667, 0.3771], ["N", 0.3333, 0.5, 0.3771], ["N", 0.5, 0.8333, 0.3771], ["N", 0.5, 0.3333, 0.3771], ["N", 0.6667, 0.6667, 0.3771], ["N", 0.8333, 1.0, 0.3771], ["N", 0.6667, 0.1667, 0.3771], ["N", 0.8333, 0.5, 0.3771], ["N", 0.0, 0.8333, 0.3771], ["N", 1.0, 0.3333, 0.3771], ["H", 0.3333, 1.0, 0.3545], ["H", 0.1667, 0.1667, 0.3545], ["H", 0.3333, 0.5, 0.3545], ["H", 0.5, 0.8333, 0.3545], ["H", 0.6667, 0.6667, 0.3545], ["H", 0.6667, 0.1667, 0.3545], ["H", 0.8333, 0.5, 0.3545], ["H", 0.0, 0.8333, 0.3545], ["H", 1.0, 0.3333, 0.3545], ["Ga", 1.0, 0.501, 0.0012], ["Ga", 0.1714, 0.8303, 0.0036], ["Ga", 0.0025, 0.9962, 0.0008], ["Ga", 0.1676, 0.3321, 0.9967], ["Ga", 0.3351, 0.6663, 0.0011], ["Ga", 0.3347, 0.1626, 0.999], ["Ga", 0.5041, 0.5032, 0.9983], ["Ga", 0.6648, 0.8318, 0.0014], ["Ga", 0.5003, 0.9992, 0.9994], ["Ga", 0.6641, 0.329, 0.0002], ["Ga", 0.8328, 0.6614, 0.0021], ["Ga", 0.8336, 0.1628, 0.9981], ["N", 0.1681, 0.6626, 0.0159], ["N", 0.3365, 0.0005, 0.0155], ["N", 0.1693, 0.1674, 0.0129], ["N", 0.3343, 0.4972, 0.0127], ["N", 0.4978, 0.8335, 0.0153], ["N", 0.4977, 0.3332, 0.0132], ["N", 0.6678, 0.6667, 0.0149], ["N", 0.8363, 0.9978, 0.0139], ["N", 0.6693, 0.166, 0.0141], ["N", 0.8308, 0.4932, 0.0153], ["N", 0.0007, 0.828, 0.0148], ["N", 0.0007, 0.3312, 0.0123], ["Ga", 0.1672, 0.6659, 0.0584], ["Ga", 0.3349, 0.001, 0.058], ["Ga", 0.1677, 0.1676, 0.0567], ["Ga", 0.3334, 0.499, 0.0566], ["Ga", 0.4994, 0.8338, 0.0578], ["Ga", 0.4996, 0.3336, 0.0568], ["Ga", 0.6662, 0.6664, 0.0577], ["Ga", 0.8337, 0.0, 0.0572], ["Ga", 0.6674, 0.1667, 0.057], ["Ga", 0.8327, 0.4984, 0.058], ["Ga", 0.9998, 0.8327, 0.058], ["Ga", 0.0001, 0.3324, 0.0564], ["N", 0.0, 0.5, 0.0717], ["N", 0.1667, 0.8333, 0.0717], ["N", 0.0, 0.0, 0.0717], ["N", 0.1667, 0.3333, 0.0717], ["N", 0.3333, 0.6667, 0.0717], ["N", 0.3333, 0.1667, 0.0717], ["N", 0.5, 0.5, 0.0717], ["N", 0.6667, 0.8333, 0.0717], ["N", 0.5, 0.0, 0.0717], ["N", 0.6667, 0.3333, 0.0717], ["N", 0.8333, 0.6667, 0.0717], ["N", 0.8333, 0.1667, 0.0717], ["Ga", 0.0, 0.5, 0.115], ["Ga", 0.1667, 0.8333, 0.115], ["Ga", 0.0, 0.0, 0.115], ["Ga", 0.1667, 0.3333, 0.115], ["Ga", 0.3333, 0.6667, 0.115], ["Ga", 0.3333, 0.1667, 0.115], ["Ga", 0.5, 0.5, 0.115], ["Ga", 0.6667, 0.8333, 0.115], ["Ga", 0.5, 0.0, 0.115], ["Ga", 0.6667, 0.3333, 0.115], ["Ga", 0.8333, 0.6667, 0.115], ["Ga", 0.8333, 0.1667, 0.115], ["N", 0.1667, 0.6667, 0.1292], ["N", 0.3333, 1.0, 0.1292], ["N", 0.1667, 0.1667, 0.1292], ["N", 0.3333, 0.5, 0.1292], ["N", 0.5, 0.8333, 0.1292], ["N", 0.5, 0.3333, 0.1292], ["N", 0.6667, 0.6667, 0.1292], ["N", 0.8333, 1.0, 0.1292], ["N", 0.6667, 0.1667, 0.1292], ["N", 0.8333, 0.5, 0.1292], ["N", 0.0, 0.8333, 0.1292], ["N", 1.0, 0.3333, 0.1292], ["Ga", 0.1667, 0.6667, 0.1725], ["Ga", 0.3333, 1.0, 0.1725], ["Ga", 0.1667, 0.1667, 0.1725], ["Ga", 0.3333, 0.5, 0.1725], ["Ga", 0.5, 0.8333, 0.1725], ["Ga", 0.5, 0.3333, 0.1725], ["Ga", 0.6667, 0.6667, 0.1725], ["Ga", 0.8333, 1.0, 0.1725], ["Ga", 0.6667, 0.1667, 0.1725], ["Ga", 0.8333, 0.5, 0.1725], ["Ga", 0.0, 0.8333, 0.1725], ["Ga", 1.0, 0.3333, 0.1725], ["N", 0.0, 0.5, 0.1867], ["N", 0.1667, 0.8333, 0.1867], ["N", 0.0, 0.0, 0.1867], ["N", 0.1667, 0.3333, 0.1867], ["N", 0.3333, 0.6667, 0.1867], ["N", 0.3333, 0.1667, 0.1867], ["N", 0.5, 0.5, 0.1867], ["N", 0.6667, 0.8333, 0.1867], ["N", 0.5, 0.0, 0.1867], ["N", 0.6667, 0.3333, 0.1867], ["N", 0.8333, 0.6667, 0.1867], ["N", 0.8333, 0.1667, 0.1867], ["Ga", 0.0, 0.5, 0.23], ["Ga", 0.1667, 0.8333, 0.23], ["Ga", 0.0, 0.0, 0.23], ["Ga", 0.1667, 0.3333, 0.23], ["Ga", 0.3333, 0.6667, 0.23], ["Ga", 0.3333, 0.1667, 0.23], ["Ga", 0.5, 0.5, 0.23], ["Ga", 0.6667, 0.8333, 0.23], ["Ga", 0.5, 0.0, 0.23], ["Ga", 0.6667, 0.3333, 0.23], ["Ga", 0.8333, 0.6667, 0.23], ["Ga", 0.8333, 0.1667, 0.23], ["N", 0.1667, 0.6667, 0.2442], ["N", 0.3333, 1.0, 0.2442], ["N", 0.1667, 0.1667, 0.2442], ["N", 0.3333, 0.5, 0.2442], ["N", 0.5, 0.8333, 0.2442], ["N", 0.5, 0.3333, 0.2442], ["N", 0.6667, 0.6667, 0.2442], ["N", 0.8333, 1.0, 0.2442], ["N", 0.6667, 0.1667, 0.2442], ["N", 0.8333, 0.5, 0.2442], ["N", 0.0, 0.8333, 0.2442], ["N", 1.0, 0.3333, 0.2442], ["H", 0.3333, 1.0, 0.2668], ["H", 0.1667, 0.1667, 0.2668], ["H", 0.3333, 0.5, 0.2668], ["H", 0.5, 0.8333, 0.2668], ["H", 0.6667, 0.6667, 0.2668], ["H", 0.6667, 0.1667, 0.2668], ["H", 0.8333, 0.5, 0.2668], ["H", 0.0, 0.8333, 0.2668], ["H", 1.0, 0.3333, 0.2668], ["O", 0.9498, 0.6808, 0.8064], ["Be", 0.0437, 0.2881, 0.7446], ["Ti", 0.1211, 0.3467, 0.9181], ["Be", 0.488, 0.1367, 0.7559], ["O", 0.8341, 0.4764, 0.9128], ["O", 0.5116, 0.876, 0.8739], ["O", 0.6933, 0.9818, 0.9157], ["O", 0.958, 0.5852, 0.8656], ["Be", 0.9959, 0.7858, 0.6755], ["Be", 0.1443, 0.6537, 0.7191], ["O", 0.0313, 0.6188, 0.742], ["O", 0.1925, 0.1045, 0.801], ["O", 0.7523, 0.6601, 0.9086], ["O", 0.9284, 0.4263, 0.6586], ["Ti", 0.312, 0.3683, 0.8511], ["Be", 0.3391, 0.4508, 0.7315], ["O", 0.3117, 0.6414, 0.7843], ["O", 0.7721, 0.6099, 0.7508], ["O", 0.3235, 0.6593, 0.9594], ["Ti", 0.4989, 0.6462, 0.7795], ["O", 0.025, 0.2508, 0.7105], ["O", 0.6234, 0.3173, 0.9588], ["O", 0.3635, 0.0842, 0.7003], ["O", 0.8147, 0.9488, 0.718], ["Ti", 0.9247, 0.6926, 0.895], ["O", 0.4947, 0.0063, 0.7424], ["Be", 0.3827, 0.7491, 0.8156], ["O", 0.2545, 0.9424, 0.8583], ["O", 0.5358, 0.5415, 0.9572], ["Be", 0.5024, 0.1459, 0.9457], ["O", 0.4634, 0.9141, 0.822], ["O", 0.5702, 0.1277, 0.8502], ["Be", 0.636, 0.2526, 0.7884], ["O", 0.0335, 0.48, 0.8118], ["Ti", 0.9646, 0.9237, 0.7261], ["O", 0.8299, 0.4537, 0.7142], ["Be", 0.5808, 0.8547, 0.9011], ["O", 0.0541, 0.141, 0.7527], ["O", 0.866, 0.307, 0.8616], ["O", 0.043, 0.9812, 0.9614], ["O", 0.1617, 0.3272, 0.9556], ["Ti", 0.8514, 0.9034, 0.8505], ["O", 0.2368, 0.3838, 0.8845], ["O", 0.0552, 0.778, 0.9202], ["O", 0.7525, 0.2653, 0.8076], ["O", 0.6759, 0.4048, 0.6616], ["Be", 0.5898, 0.9842, 0.8485], ["Ti", 0.0482, 0.6237, 0.8298], ["O", 0.9606, 0.1994, 0.9057], ["O", 0.9217, 0.9407, 0.6603], ["O", 0.6226, 0.8273, 0.9621], ["Be", 0.4788, 0.0581, 0.8216], ["O", 0.6432, 0.2722, 0.7555], ["O", 0.3405, 0.215, 0.8586], ["O", 0.6331, 0.6006, 0.6994], ["O", 0.4712, 0.148, 0.7966], ["Be", 0.5891, 0.4508, 0.6831], ["Ti", 0.1673, 0.4627, 0.7884], ["Be", 0.5863, 0.649, 0.8322], ["O", 0.3639, 0.1673, 0.7517], ["O", 0.2035, 0.4049, 0.7534], ["O", 0.5372, 0.4166, 0.903], ["O", 0.4553, 0.4572, 0.6636], ["Be", 0.9394, 0.4576, 0.7406], ["Ti", 0.4188, 0.9575, 0.7025], ["O", 0.53, 0.0249, 0.959], ["Ti", 0.025, 0.0659, 0.7895], ["Be", 0.8374, 0.427, 0.8779], ["Be", 0.8342, 0.4857, 0.6733], ["Be", 0.5416, 0.6839, 0.9465], ["Be", 0.5157, 0.8487, 0.6685], ["O", 0.6509, 0.8523, 0.6562], ["O", 0.1748, 0.3514, 0.6596], ["O", 0.6534, 0.6326, 0.8014], ["Be", 0.4936, 0.5818, 0.6886], ["O", 0.0162, 0.5485, 0.9615], ["O", 0.9647, 0.8866, 0.7659], ["O", 0.5539, 0.3635, 0.7142], ["O", 0.5993, 0.803, 0.7606], ["O", 0.8608, 0.1595, 0.6617], ["O", 0.1115, 0.0484, 0.705], ["Be", 0.6125, 0.5381, 0.7316], ["O", 0.5241, 0.6948, 0.9113], ["O", 0.8071, 0.1218, 0.9586], ["O", 0.7638, 0.0968, 0.7646], ["O", 0.3426, 0.1193, 0.9584], ["O", 0.085, 0.4922, 0.9165], ["O", 0.7614, 0.0223, 0.8494], ["Be", 0.8331, 0.1052, 0.9254], ["Be", 0.6479, 0.9826, 0.9498], ["Be", 0.3941, 0.2345, 0.7203], ["O", 0.1463, 0.8903, 0.6633], ["O", 0.8748, 0.8945, 0.8125], ["O", 0.181, 0.0591, 0.9059], ["Be", 0.3013, 0.6354, 0.6928], ["O", 0.4625, 0.9569, 0.6602], ["O", 0.3816, 0.5759, 0.7094], ["Ti", 0.5834, 0.5941, 0.8896], ["O", 0.6918, 0.7388, 0.859], ["Ti", 0.1639, 0.0364, 0.8682], ["O", 0.2741, 0.7618, 0.9041], ["O", 0.9556, 0.7691, 0.7094], ["Be", 0.6783, 0.3574, 0.7275], ["O", 0.4892, 0.6973, 0.8198], ["O", 0.1303, 0.5312, 0.6981], ["O", 0.6914, 0.3779, 0.8615], ["O", 0.2088, 0.8355, 0.9629], ["O", 0.3839, 0.6922, 0.6622], ["O", 0.4926, 0.5078, 0.8522], ["O", 0.2954, 0.3048, 0.7107], ["Ti", 0.9229, 0.19, 0.8484], ["Ti", 0.5191, 0.2548, 0.8789], ["Ti", 0.8006, 0.9839, 0.6778], ["O", 0.8023, 0.6095, 0.963], ["Be", 0.7198, 0.2693, 0.8416], ["O", 0.2411, 0.6985, 0.8386], ["Be", 0.2237, 0.0448, 0.6803], ["O", 0.4814, 0.5098, 0.7531], ["O", 0.5948, 0.9398, 0.7001], ["O", 0.9589, 0.1942, 0.807], ["Be", 0.952, 0.4803, 0.9318], ["Ti", 0.1955, 0.6812, 0.9405], ["O", 0.8997, 0.6477, 0.6593], ["O", 0.9735, 0.852, 0.8695], ["Ti", 0.6746, 0.487, 0.9398], ["O", 0.0307, 0.0983, 0.8547], ["Be", 0.8498, 0.2324, 0.7852], ["Be", 0.1379, 0.1919, 0.7181], ["Ti", 0.0355, 0.3595, 0.6795], ["Ti", 0.6469, 0.9661, 0.7416], ["Ti", 0.3296, 0.8318, 0.8683], ["Be", 0.3324, 0.1478, 0.784], ["O", 0.5082, 0.1607, 0.91], ["O", 0.961, 0.3536, 0.7608], ["O", 0.2409, 0.3963, 0.8173], ["O", 0.2868, 0.7753, 0.7087], ["Be", 0.8981, 0.6255, 0.7286], ["Ti", 0.831, 0.7131, 0.7857], ["Be", 0.3032, 0.3209, 0.6739], ["Ti", 0.1734, 0.9712, 0.9423], ["O", 0.281, 0.1796, 0.6595]]}, "structure_after_r2scan": {"lattice_angstrom": [[9.567, 5.524, 0.0], [-9.567, 5.524, 0.0], [0.0, 0.0, 45.16]], "sites_fractional": [["Ga", 0.9931, 0.4986, 0.6204], ["Ga", 0.1653, 0.8426, 0.624], ["Ga", 0.9916, 0.9959, 0.621], ["Ga", 0.1663, 0.3344, 0.6184], ["Ga", 0.3365, 0.6708, 0.6225], ["Ga", 0.3258, 0.168, 0.6211], ["Ga", 0.4946, 0.4961, 0.6226], ["Ga", 0.6647, 0.8332, 0.6165], ["Ga", 0.495, 0.0005, 0.6209], ["Ga", 0.6644, 0.3413, 0.623], ["Ga", 0.8389, 0.664, 0.6218], ["Ga", 0.8338, 0.1701, 0.6209], ["N", 0.1654, 0.6708, 0.6103], ["N", 0.3304, 0.0035, 0.6074], ["N", 0.1574, 0.1635, 0.6063], ["N", 0.3342, 0.5037, 0.6069], ["N", 0.4968, 0.8352, 0.6053], ["N", 0.4954, 0.3323, 0.6073], ["N", 0.6667, 0.6622, 0.6089], ["N", 0.8309, 0.0033, 0.6054], ["N", 0.6649, 0.1712, 0.6094], ["N", 0.83, 0.498, 0.6053], ["N", 0.9982, 0.8342, 0.6067], ["N", 0.9998, 0.335, 0.6061], ["Ga", 0.1668, 0.668, 0.5652], ["Ga", 0.3324, 0.0002, 0.5642], ["Ga", 0.1651, 0.1655, 0.5635], ["Ga", 0.3344, 0.5014, 0.5638], ["Ga", 0.4987, 0.8336, 0.5631], ["Ga", 0.4997, 0.3331, 0.5642], ["Ga", 0.667, 0.6646, 0.5643], ["Ga", 0.8343, 0.0014, 0.563], ["Ga", 0.6664, 0.1678, 0.5648], ["Ga", 0.8326, 0.4995, 0.5633], ["Ga", 0.0, 0.8334, 0.564], ["Ga", 0.9998, 0.3334, 0.5633], ["N", 0.0, 0.5, 0.5496], ["N", 0.1667, 0.8333, 0.5496], ["N", 0.0, 0.0, 0.5496], ["N", 0.1667, 0.3333, 0.5496], ["N", 0.3333, 0.6667, 0.5496], ["N", 0.3333, 0.1667, 0.5496], ["N", 0.5, 0.5, 0.5496], ["N", 0.6667, 0.8333, 0.5496], ["N", 0.5, 0.0, 0.5496], ["N", 0.6667, 0.3333, 0.5496], ["N", 0.8333, 0.6667, 0.5496], ["N", 0.8333, 0.1667, 0.5496], ["Ga", 0.0, 0.5, 0.5063], ["Ga", 0.1667, 0.8333, 0.5063], ["Ga", 0.0, 0.0, 0.5063], ["Ga", 0.1667, 0.3333, 0.5063], ["Ga", 0.3333, 0.6667, 0.5063], ["Ga", 0.3333, 0.1667, 0.5063], ["Ga", 0.5, 0.5, 0.5063], ["Ga", 0.6667, 0.8333, 0.5063], ["Ga", 0.5, 0.0, 0.5063], ["Ga", 0.6667, 0.3333, 0.5063], ["Ga", 0.8333, 0.6667, 0.5063], ["Ga", 0.8333, 0.1667, 0.5063], ["N", 0.1667, 0.6667, 0.4921], ["N", 0.3333, 1.0, 0.4921], ["N", 0.1667, 0.1667, 0.4921], ["N", 0.3333, 0.5, 0.4921], ["N", 0.5, 0.8333, 0.4921], ["N", 0.5, 0.3333, 0.4921], ["N", 0.6667, 0.6667, 0.4921], ["N", 0.8333, 1.0, 0.4921], ["N", 0.6667, 0.1667, 0.4921], ["N", 0.8333, 0.5, 0.4921], ["N", 0.0, 0.8333, 0.4921], ["N", 1.0, 0.3333, 0.4921], ["Ga", 0.1667, 0.6667, 0.4488], ["Ga", 0.3333, 1.0, 0.4488], ["Ga", 0.1667, 0.1667, 0.4488], ["Ga", 0.3333, 0.5, 0.4488], ["Ga", 0.5, 0.8333, 0.4488], ["Ga", 0.5, 0.3333, 0.4488], ["Ga", 0.6667, 0.6667, 0.4488], ["Ga", 0.8333, 1.0, 0.4488], ["Ga", 0.6667, 0.1667, 0.4488], ["Ga", 0.8333, 0.5, 0.4488], ["Ga", 0.0, 0.8333, 0.4488], ["Ga", 1.0, 0.3333, 0.4488], ["N", 0.0, 0.5, 0.4346], ["N", 0.1667, 0.8333, 0.4346], ["N", 0.0, 0.0, 0.4346], ["N", 0.1667, 0.3333, 0.4346], ["N", 0.3333, 0.6667, 0.4346], ["N", 0.3333, 0.1667, 0.4346], ["N", 0.5, 0.5, 0.4346], ["N", 0.6667, 0.8333, 0.4346], ["N", 0.5, 0.0, 0.4346], ["N", 0.6667, 0.3333, 0.4346], ["N", 0.8333, 0.6667, 0.4346], ["N", 0.8333, 0.1667, 0.4346], ["Ga", 0.0, 0.5, 0.3912], ["Ga", 0.1667, 0.8333, 0.3912], ["Ga", 0.0, 0.0, 0.3912], ["Ga", 0.1667, 0.3333, 0.3912], ["Ga", 0.3333, 0.6667, 0.3912], ["Ga", 0.3333, 0.1667, 0.3912], ["Ga", 0.5, 0.5, 0.3912], ["Ga", 0.6667, 0.8333, 0.3912], ["Ga", 0.5, 0.0, 0.3912], ["Ga", 0.6667, 0.3333, 0.3912], ["Ga", 0.8333, 0.6667, 0.3912], ["Ga", 0.8333, 0.1667, 0.3912], ["N", 0.1667, 0.6667, 0.3771], ["N", 0.3333, 1.0, 0.3771], ["N", 0.1667, 0.1667, 0.3771], ["N", 0.3333, 0.5, 0.3771], ["N", 0.5, 0.8333, 0.3771], ["N", 0.5, 0.3333, 0.3771], ["N", 0.6667, 0.6667, 0.3771], ["N", 0.8333, 1.0, 0.3771], ["N", 0.6667, 0.1667, 0.3771], ["N", 0.8333, 0.5, 0.3771], ["N", 0.0, 0.8333, 0.3771], ["N", 1.0, 0.3333, 0.3771], ["H", 0.3333, 1.0, 0.3545], ["H", 0.1667, 0.1667, 0.3545], ["H", 0.3333, 0.5, 0.3545], ["H", 0.5, 0.8333, 0.3545], ["H", 0.6667, 0.6667, 0.3545], ["H", 0.6667, 0.1667, 0.3545], ["H", 0.8333, 0.5, 0.3545], ["H", 0.0, 0.8333, 0.3545], ["H", 1.0, 0.3333, 0.3545], ["Ga", 0.0019, 0.5026, 0.0011], ["Ga", 0.1731, 0.8317, 0.0034], ["Ga", 0.0045, 0.9973, 0.0008], ["Ga", 0.1696, 0.3337, 0.9967], ["Ga", 0.3366, 0.6671, 0.0013], ["Ga", 0.3368, 0.1641, 0.9991], ["Ga", 0.5066, 0.5045, 0.9981], ["Ga", 0.6666, 0.8329, 0.0016], ["Ga", 0.502, 0.0002, 0.9995], ["Ga", 0.6664, 0.3301, 0.0004], ["Ga", 0.8343, 0.6625, 0.002], ["Ga", 0.8354, 0.164, 0.9986], ["N", 0.1696, 0.664, 0.0159], ["N", 0.3382, 0.0017, 0.0155], ["N", 0.1712, 0.1686, 0.0129], ["N", 0.3367, 0.4983, 0.0127], ["N", 0.4995, 0.8345, 0.0153], ["N", 0.5, 0.3347, 0.0132], ["N", 0.6697, 0.6677, 0.0149], ["N", 0.8383, 0.9987, 0.014], ["N", 0.6707, 0.1668, 0.0143], ["N", 0.8326, 0.4944, 0.0152], ["N", 0.0025, 0.829, 0.0148], ["N", 0.0029, 0.3329, 0.0123], ["Ga", 0.1672, 0.6661, 0.0584], ["Ga", 0.3351, 0.0011, 0.058], ["Ga", 0.168, 0.1679, 0.0567], ["Ga", 0.3337, 0.4991, 0.0566], ["Ga", 0.4994, 0.834, 0.0579], ["Ga", 0.4997, 0.3338, 0.0568], ["Ga", 0.6664, 0.6665, 0.0577], ["Ga", 0.834, 0.0001, 0.0573], ["Ga", 0.6673, 0.1667, 0.0572], ["Ga", 0.833, 0.4986, 0.058], ["Ga", 0.9999, 0.8327, 0.0579], ["Ga", 0.0004, 0.3328, 0.0564], ["N", 0.0, 0.5, 0.0717], ["N", 0.1667, 0.8333, 0.0717], ["N", 0.0, 0.0, 0.0717], ["N", 0.1667, 0.3333, 0.0717], ["N", 0.3333, 0.6667, 0.0717], ["N", 0.3333, 0.1667, 0.0717], ["N", 0.5, 0.5, 0.0717], ["N", 0.6667, 0.8333, 0.0717], ["N", 0.5, 0.0, 0.0717], ["N", 0.6667, 0.3333, 0.0717], ["N", 0.8333, 0.6667, 0.0717], ["N", 0.8333, 0.1667, 0.0717], ["Ga", 0.0, 0.5, 0.115], ["Ga", 0.1667, 0.8333, 0.115], ["Ga", 0.0, 0.0, 0.115], ["Ga", 0.1667, 0.3333, 0.115], ["Ga", 0.3333, 0.6667, 0.115], ["Ga", 0.3333, 0.1667, 0.115], ["Ga", 0.5, 0.5, 0.115], ["Ga", 0.6667, 0.8333, 0.115], ["Ga", 0.5, 0.0, 0.115], ["Ga", 0.6667, 0.3333, 0.115], ["Ga", 0.8333, 0.6667, 0.115], ["Ga", 0.8333, 0.1667, 0.115], ["N", 0.1667, 0.6667, 0.1292], ["N", 0.3333, 1.0, 0.1292], ["N", 0.1667, 0.1667, 0.1292], ["N", 0.3333, 0.5, 0.1292], ["N", 0.5, 0.8333, 0.1292], ["N", 0.5, 0.3333, 0.1292], ["N", 0.6667, 0.6667, 0.1292], ["N", 0.8333, 1.0, 0.1292], ["N", 0.6667, 0.1667, 0.1292], ["N", 0.8333, 0.5, 0.1292], ["N", 0.0, 0.8333, 0.1292], ["N", 1.0, 0.3333, 0.1292], ["Ga", 0.1667, 0.6667, 0.1725], ["Ga", 0.3333, 1.0, 0.1725], ["Ga", 0.1667, 0.1667, 0.1725], ["Ga", 0.3333, 0.5, 0.1725], ["Ga", 0.5, 0.8333, 0.1725], ["Ga", 0.5, 0.3333, 0.1725], ["Ga", 0.6667, 0.6667, 0.1725], ["Ga", 0.8333, 1.0, 0.1725], ["Ga", 0.6667, 0.1667, 0.1725], ["Ga", 0.8333, 0.5, 0.1725], ["Ga", 0.0, 0.8333, 0.1725], ["Ga", 1.0, 0.3333, 0.1725], ["N", 0.0, 0.5, 0.1867], ["N", 0.1667, 0.8333, 0.1867], ["N", 0.0, 0.0, 0.1867], ["N", 0.1667, 0.3333, 0.1867], ["N", 0.3333, 0.6667, 0.1867], ["N", 0.3333, 0.1667, 0.1867], ["N", 0.5, 0.5, 0.1867], ["N", 0.6667, 0.8333, 0.1867], ["N", 0.5, 0.0, 0.1867], ["N", 0.6667, 0.3333, 0.1867], ["N", 0.8333, 0.6667, 0.1867], ["N", 0.8333, 0.1667, 0.1867], ["Ga", 0.0, 0.5, 0.23], ["Ga", 0.1667, 0.8333, 0.23], ["Ga", 0.0, 0.0, 0.23], ["Ga", 0.1667, 0.3333, 0.23], ["Ga", 0.3333, 0.6667, 0.23], ["Ga", 0.3333, 0.1667, 0.23], ["Ga", 0.5, 0.5, 0.23], ["Ga", 0.6667, 0.8333, 0.23], ["Ga", 0.5, 0.0, 0.23], ["Ga", 0.6667, 0.3333, 0.23], ["Ga", 0.8333, 0.6667, 0.23], ["Ga", 0.8333, 0.1667, 0.23], ["N", 0.1667, 0.6667, 0.2442], ["N", 0.3333, 1.0, 0.2442], ["N", 0.1667, 0.1667, 0.2442], ["N", 0.3333, 0.5, 0.2442], ["N", 0.5, 0.8333, 0.2442], ["N", 0.5, 0.3333, 0.2442], ["N", 0.6667, 0.6667, 0.2442], ["N", 0.8333, 1.0, 0.2442], ["N", 0.6667, 0.1667, 0.2442], ["N", 0.8333, 0.5, 0.2442], ["N", 0.0, 0.8333, 0.2442], ["N", 1.0, 0.3333, 0.2442], ["H", 0.3333, 1.0, 0.2668], ["H", 0.1667, 0.1667, 0.2668], ["H", 0.3333, 0.5, 0.2668], ["H", 0.5, 0.8333, 0.2668], ["H", 0.6667, 0.6667, 0.2668], ["H", 0.6667, 0.1667, 0.2668], ["H", 0.8333, 0.5, 0.2668], ["H", 0.0, 0.8333, 0.2668], ["H", 1.0, 0.3333, 0.2668], ["O", 0.958, 0.6859, 0.8062], ["Be", 0.053, 0.294, 0.7448], ["Ti", 0.1269, 0.3492, 0.9179], ["Be", 0.4974, 0.1421, 0.756], ["O", 0.8392, 0.4764, 0.9128], ["O", 0.52, 0.878, 0.874], ["O", 0.699, 0.9852, 0.9161], ["O", 0.9664, 0.5883, 0.8655], ["Be", 0.0052, 0.7825, 0.6756], ["Be", 0.1522, 0.6551, 0.72], ["O", 0.0392, 0.6211, 0.743], ["O", 0.1999, 0.1054, 0.8016], ["O", 0.7626, 0.6641, 0.9084], ["O", 0.9371, 0.4317, 0.659], ["Ti", 0.3198, 0.3737, 0.8506], ["Be", 0.3474, 0.4555, 0.7315], ["O", 0.3215, 0.6494, 0.7843], ["O", 0.7799, 0.6153, 0.7506], ["O", 0.3233, 0.6609, 0.9599], ["Ti", 0.5076, 0.6497, 0.7797], ["O", 0.031, 0.2533, 0.7109], ["O", 0.6292, 0.3193, 0.959], ["O", 0.3679, 0.0852, 0.7011], ["O", 0.8217, 0.9529, 0.7182], ["Ti", 0.9338, 0.6993, 0.8939], ["O", 0.5034, 0.0114, 0.7428], ["Be", 0.3925, 0.755, 0.8153], ["O", 0.269, 0.9511, 0.8604], ["O", 0.543, 0.5442, 0.9572], ["Be", 0.5084, 0.1492, 0.9458], ["O", 0.4745, 0.9196, 0.8221], ["O", 0.5806, 0.1317, 0.8509], ["Be", 0.6445, 0.2571, 0.7889], ["O", 0.0421, 0.4827, 0.8125], ["Ti", 0.9688, 0.9217, 0.7252], ["O", 0.8375, 0.4564, 0.715], ["Be", 0.5878, 0.8574, 0.9014], ["O", 0.0679, 0.1517, 0.7533], ["O", 0.8733, 0.3106, 0.8622], ["O", 0.0476, 0.9836, 0.9615], ["O", 0.1669, 0.3317, 0.9556], ["Ti", 0.8598, 0.9084, 0.8502], ["O", 0.2411, 0.3877, 0.8836], ["O", 0.0638, 0.7836, 0.9194], ["O", 0.7609, 0.2684, 0.808], ["O", 0.6815, 0.4054, 0.6618], ["Be", 0.5983, 0.9869, 0.8487], ["Ti", 0.0558, 0.6277, 0.8295], ["O", 0.966, 0.2015, 0.9067], ["O", 0.9283, 0.9501, 0.6606], ["O", 0.6268, 0.8293, 0.9623], ["Be", 0.4888, 0.0631, 0.8221], ["O", 0.652, 0.2767, 0.7561], ["O", 0.3487, 0.2218, 0.8588], ["O", 0.6405, 0.6028, 0.6994], ["O", 0.4805, 0.154, 0.7976], ["Be", 0.5953, 0.4515, 0.6832], ["Ti", 0.1771, 0.4707, 0.788], ["Be", 0.5949, 0.6532, 0.8321], ["O", 0.3728, 0.1715, 0.7524], ["O", 0.2128, 0.4138, 0.7529], ["O", 0.5476, 0.4217, 0.903], ["O", 0.4607, 0.4583, 0.6638], ["Be", 0.9466, 0.4604, 0.7411], ["Ti", 0.4251, 0.9598, 0.7029], ["O", 0.5335, 0.0266, 0.9591], ["Ti", 0.034, 0.0707, 0.7892], ["Be", 0.8453, 0.4312, 0.8779], ["Be", 0.8401, 0.4884, 0.6727], ["Be", 0.5542, 0.6868, 0.9463], ["Be", 0.5199, 0.8508, 0.6687], ["O", 0.6553, 0.8549, 0.6565], ["O", 0.1791, 0.3524, 0.66], ["O", 0.662, 0.6373, 0.8015], ["Be", 0.5012, 0.5836, 0.6885], ["O", 0.0189, 0.5476, 0.9614], ["O", 0.9722, 0.8928, 0.7653], ["O", 0.561, 0.3651, 0.7144], ["O", 0.6092, 0.8078, 0.7612], ["O", 0.8633, 0.1639, 0.6621], ["O", 0.1189, 0.0506, 0.7058], ["Be", 0.6207, 0.5426, 0.7317], ["O", 0.5349, 0.6987, 0.9114], ["O", 0.8104, 0.1232, 0.9592], ["O", 0.7731, 0.1004, 0.765], ["O", 0.3468, 0.1214, 0.9587], ["O", 0.0899, 0.4938, 0.9162], ["O", 0.7686, 0.0252, 0.8492], ["Be", 0.8379, 0.1086, 0.9261], ["Be", 0.6521, 0.9846, 0.9501], ["Be", 0.4007, 0.2372, 0.7207], ["O", 0.1517, 0.8911, 0.6634], ["O", 0.8825, 0.8992, 0.8122], ["O", 0.1857, 0.0663, 0.9062], ["Be", 0.3077, 0.6376, 0.6929], ["O", 0.4681, 0.9604, 0.6607], ["O", 0.3901, 0.5794, 0.7091], ["Ti", 0.5932, 0.598, 0.8893], ["O", 0.7026, 0.7416, 0.8587], ["Ti", 0.173, 0.0423, 0.8685], ["O", 0.2817, 0.7615, 0.9042], ["O", 0.9635, 0.7678, 0.7093], ["Be", 0.6855, 0.36, 0.7278], ["O", 0.4961, 0.7, 0.8201], ["O", 0.1375, 0.5333, 0.6988], ["O", 0.7, 0.3831, 0.8614], ["O", 0.2096, 0.8367, 0.9629], ["O", 0.3869, 0.6956, 0.6621], ["O", 0.5006, 0.5121, 0.8522], ["O", 0.3021, 0.3072, 0.7111], ["Ti", 0.9303, 0.1939, 0.8482], ["Ti", 0.5273, 0.2571, 0.8786], ["Ti", 0.8052, 0.9883, 0.678], ["O", 0.8083, 0.6123, 0.9628], ["Be", 0.7285, 0.2728, 0.8421], ["O", 0.2489, 0.7065, 0.838], ["Be", 0.2297, 0.0455, 0.6805], ["O", 0.4904, 0.514, 0.7532], ["O", 0.5978, 0.9399, 0.7007], ["O", 0.966, 0.1968, 0.8073], ["Be", 0.9566, 0.4795, 0.9315], ["Ti", 0.1978, 0.6825, 0.9405], ["O", 0.9045, 0.6487, 0.6591], ["O", 0.9848, 0.8578, 0.8688], ["Ti", 0.6835, 0.4881, 0.9394], ["O", 0.0369, 0.1024, 0.8551], ["Be", 0.8583, 0.2362, 0.7855], ["Be", 0.1445, 0.1943, 0.7188], ["Ti", 0.0407, 0.3616, 0.6798], ["Ti", 0.6547, 0.9702, 0.742], ["Ti", 0.3378, 0.834, 0.8686], ["Be", 0.3407, 0.1498, 0.7847], ["O", 0.5138, 0.1651, 0.9101], ["O", 0.9696, 0.3578, 0.7614], ["O", 0.2517, 0.4033, 0.8163], ["O", 0.2939, 0.7772, 0.7098], ["Be", 0.906, 0.6267, 0.729], ["Ti", 0.8392, 0.7186, 0.7854], ["Be", 0.3092, 0.3221, 0.6743], ["Ti", 0.1781, 0.975, 0.9423], ["O", 0.287, 0.1807, 0.66]]}, "definitions": "The barrier for holes is the channel's valence edge less the insulator's, and that for electrons is the insulator's conduction edge less the channel's. By our own rule, the glass's valence edge passes over one filled level for every 20 anions, which in oxides usually puts it 0.2 to 0.7 eV under the highest, and with nitrogen can put it further. Its conduction edge passes over up to as many empty levels that are spread over fewer than ten atoms.", "run_times": ["r²SCAN and HSE06 on the channel's crystal (4 atoms): 11 s on 16 vCPUs (Intel Xeon).", "melt, quench and vibrations of the glass with PET-MAD, 6 runs (120 atoms): 2,439 to 3,404 s each on 4 vCPUs (AMD EPYC).", "r²SCAN relaxation of the glass in the DFT code, 6 runs (120 atoms): 126 to 853 s each on 16 vCPUs (AMD EPYC, Intel Xeon).", "levels of the glass in the DFT code, once with HSE06 and twice with dielectric-dependent PBE0, 6 runs (120 atoms): 189 to 798 s each on 16 vCPUs (AMD EPYC, Intel Xeon).", "melt and quench of the insulator on the channel with PET-MAD, 10 runs (309 atoms): 869 to 2,439 s each on 16 vCPUs (AMD EPYC, Intel Xeon).", "r²SCAN relaxation of the stack in the DFT code, 10 runs (399 atoms): 353 to 809 s each on 16 vCPUs (AMD EPYC, Intel Xeon)."]}